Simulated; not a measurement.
{"formula": "Ca2EuAsCl3", "space_group": "P4/mmm", "property": "magnetic ground state among collinear orders", "method": {"name": "r²SCAN+rVV10", "program": "dft", "known_error": "On compounds whose moments are Eu's in our tests, it told rightly whether a magnet has a net moment or is an antiferromagnet in 40 of 65, gave a net moment to 25 of the 51 antiferromagnets, and gave moments to all 6 that have no magnetic order. Its competing phases and elements may have used any of our builds. Put on one zero, their energies agreed within 0.13 meV per atom in nine of ten, but about one magnetic run in fifty ended in another state."}, "notes": ["The moments are spins alone, and a site's is that within a sphere whose radius is about 0.4 of its atom's shortest bond.", "r²SCAN can make the volume of a compound of divalent Eu 5% too small."], "caution": "Some of these results are doubtful; see the notes after them.", "structure": {"cell": {"a": 5.759, "c": 5.87}, "sites": [["Ca", "2e", 0, 0.5, 0.5], ["Eu", "1a", 0, 0, 0], ["As", "1b", 0, 0, 0.5], ["Cl", "1d", 0.5, 0.5, 0.5], ["Cl", "2f", 0, 0.5, 0]], "relaxed_in": "r²SCAN+rVV10", "starting_structure": "a calculated one from the Open Quantum Materials Database"}, "values": {"magnetic_order": "ferromagnetic", "kind_of_order_is_decided_in_this_method": false, "net_moment_μB_per_formula_unit": 7.0, "magnetisation_T": 0.42, "site_moments_μB": {"Eu": 6.81, "As": -0.04}, "list_of_orders": [{"order": "parallel spins", "energy_meV_per_magnetic_atom": 0}, {"order": "spins opposed in none of the Eu–Eu pairs at 5.76 Å and all at 5.87 Å", "energy_meV_per_magnetic_atom": 1.2}, {"order": "spins opposed in half of the Eu–Eu pairs at 5.76 Å and all at 5.87 Å", "energy_meV_per_magnetic_atom": 3.0}, {"order": "spins opposed in half of the Eu–Eu pairs at 5.76 Å and none at 5.87 Å", "energy_meV_per_magnetic_atom": 3.1}, {"order": "spins opposed in all of the Eu–Eu pairs at 5.76 Å and all at 5.87 Å", "energy_meV_per_magnetic_atom": 4.4}]}, "ground_state": {"method": "r²SCAN+rVV10", "program": "dft", "energy_above_hull_meV_per_atom": 22}, "notes_on_the_results": {"notes": ["By their coarse meshes of k-points, the list's energies can be several meV off.", "The magnetic order is undecided, since the lowest states are too close to rank with confidence. One of them has opposed spins and no net moment, and the values are for another. The pairs that Cl bridges at over 140° are Eu–Cl–Eu at 5.76 Å (180°).", "This is the lowest state found from six collinear starts. The list's distances and energies, per Eu, are from rougher runs with fewer k-points, on the structure relaxed from parallel spins. With the full k-points, and relaxed only where that promised a gain, the best other state lies 1.5 meV per Eu higher. The gap depends on the order: in r²SCAN+rVV10 and on the same k-points, another state, with opposed spins and no net moment, has a gap of 0.25 eV. The list leaves out further states, from +6.2 up.", "It is a half-metal, with its gap in the minority spin. r²SCAN puts europium's filled 4f states too high, which often closes a gap, and then makes its magnetic order and spin polarisation unreliable. In that functional the crystal's electrons nearly fill whole bands, so the real one may well be a semiconductor.", "r²SCAN+rVV10 can choose the wrong magnetic order in a metal."]}}